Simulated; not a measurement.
{"material": "amorphous Ti₀.₇Zr₀.₃O₂ on InSb", "family": "amorphous insulators on silicon, germanium and other cubic channels", "design": {"channel": "InSb", "host": "Ti", "guest": "Zr", "share": 0.3, "nitrogen": 0}, "what": "one periodic stack of amorphous Ti₀.₇Zr₀.₃O₂ and InSb(001), with two interfaces", "formula": "In48Ti42Zr18O132Sb40", "method": "A stack is periodic, with two abrupt interfaces on InSb(001), and has no native oxide, interlayer, hydrogen or fixed charge. Both of the channel's faces end in In. The insulator has just enough extra anions to take the electrons of the faces' cut bonds. The insulator was melted and quenched between the faces by the learned potential PET-MAD, with every mass set to 25 u, under restraints that keep the channel whole, its back bonds free of anions, the anions apart and the film unpolarised. Then r²SCAN relaxed it for up to about eight steps at one k-point, with the channel's inner planes held, and lined up the two sides by the potentials at their atoms. The insulator's edges are medians over 6 cells of the glass alone, which PET-MAD quenched and r²SCAN relaxed. They are from PBE0 with 1/ε∞ of exact exchange, in one snapshot of PET-MAD's zero-point and 300 K vibrations. The channel's edges are HSE06's at r²SCAN's lattice, with the valence edge raised as spin–orbit coupling raises r²SCAN's. The code is our DFT code, but for the channel's lattice and spin–orbit shift and the glass's ε∞, which are VASP's.", "check_against_measurements": {"summary": "This method failed its check, against internal photoemission from one group on 12 channels and photoemission from seven groups on silicon. Between channels, a change in the insulator's conduction edge over the channel's valence edge was 0.68 eV off (root mean square), where 0.5 was allowed and predicting no change gives 0.70. A change of insulator was 0.69 eV off for electrons, against 0.64, and 0.87 for holes, against 0.92. Without silica, both were about twice as far off as predicting no change. Against internal photoemission, the conduction edges of insulators other than silica lay 0.5 eV too low on silicon, on average, and 0.5 eV too high on germanium. Barriers for holes were 0.7 eV too high on average, and Al₂O₃'s and HfO₂'s on silicon 0.9 to 2.3 eV too high. Nine of the alloy channels weren't compared, SiGe among them. The channel's gap, which the barrier for electrons subtracts, is unchecked, as are the density, the permittivity and the bonds.", "properties": {}}, "caveats": ["The potential feels no long-range field, and it sets where the ions near the interface end up, and so the interface's dipole. Melting eight pairs again in r²SCAN moved their mean barriers by up to 0.7 eV, and the standard errors leave that out.", "A stack has a gap if r²SCAN gives it over 0.3 eV at its one k-point. The others are averaged in, and the mean is unsound if they are the majority.", "By our own rule, a cell is partly crystallised if its cations' strongest Bragg peak is over half a perfect crystal's. Glassy ones have 0.15 to 0.4 of it, and some lie between.", "The hybrid's gaps of these glasses can miss those of real films by about 2 eV either way. Silica's is 9.9 eV against a measured 8.9 (Afanas'ev and Stesmans, 2000)."], "caution": "Some of these results are doubtful; see the notes after them.", "this_stack": {"electron_barrier_ev": 1.749, "hole_barrier_ev": 2.847, "r2scan_gap_at_one_k_point_ev": 1.127}, "mean_of_all_stacks": {"electron_barrier_ev": 1.8, "hole_barrier_ev": 2.793, "percent_with_a_gap": 100.0}, "partly_crystallised": false, "strongest_bragg_peak_of_the_cations": 0.149, "mean_atom_of_the_channel_faces": {"bonds_to_insulator_anions": 2.312, "bonds_to_insulator_cations": 0.188, "bonds_along_the_face": 0.0, "share_with_under_four_bonds": 0.0}, "largest_force_left_ev_angstrom": 0.129, "quench_ps": 13.8, "structure_from_learned_potential": {"lattice_angstrom": [[13.113, 0.0, 0.0], [0.0, 13.113, 0.0], [0.0, 0.0, 33.74]], "sites_fractional": [["In", 0.9821, 0.012, 0.4734], ["In", 0.2647, 0.2597, 0.4914], ["In", 0.9871, 0.521, 0.486], ["In", 0.2511, 0.773, 0.493], ["In", 0.5319, 0.0146, 0.5022], ["In", 0.7153, 0.2369, 0.4716], ["In", 0.5185, 0.552, 0.4951], ["In", 0.7711, 0.7779, 0.4679], ["Sb", 0.1323, 0.3883, 0.4439], ["Sb", 0.3853, 0.1219, 0.4451], ["Sb", 0.1259, 0.8787, 0.4375], ["Sb", 0.3701, 0.6358, 0.4432], ["Sb", 0.6038, 0.3961, 0.4387], ["Sb", 0.8667, 0.1405, 0.428], ["Sb", 0.6122, 0.8907, 0.4368], ["Sb", 0.8754, 0.6248, 0.4285], ["In", 0.0138, 0.266, 0.3899], ["In", 0.2562, 0.0062, 0.3919], ["In", 0.009, 0.7554, 0.3873], ["In", 0.2546, 0.5037, 0.3912], ["In", 0.495, 0.2493, 0.3911], ["In", 0.746, 0.9985, 0.3868], ["In", 0.4965, 0.7498, 0.3901], ["In", 0.742, 0.4918, 0.3872], ["Sb", 0.125, 0.125, 0.3401], ["Sb", 0.375, 0.375, 0.3401], ["Sb", 0.125, 0.625, 0.3401], ["Sb", 0.375, 0.875, 0.3401], ["Sb", 0.625, 0.125, 0.3401], ["Sb", 0.875, 0.375, 0.3401], ["Sb", 0.625, 0.625, 0.3401], ["Sb", 0.875, 0.875, 0.3401], ["In", 0.0, 0.0, 0.2915], ["In", 0.25, 0.25, 0.2915], ["In", 0.0, 0.5, 0.2915], ["In", 0.25, 0.75, 0.2915], ["In", 0.5, 0.0, 0.2915], ["In", 0.75, 0.25, 0.2915], ["In", 0.5, 0.5, 0.2915], ["In", 0.75, 0.75, 0.2915], ["Sb", 0.125, 0.375, 0.2429], ["Sb", 0.375, 0.125, 0.2429], ["Sb", 0.125, 0.875, 0.2429], ["Sb", 0.375, 0.625, 0.2429], ["Sb", 0.625, 0.375, 0.2429], ["Sb", 0.875, 0.125, 0.2429], ["Sb", 0.625, 0.875, 0.2429], ["Sb", 0.875, 0.625, 0.2429], ["In", 0.0, 0.25, 0.1943], ["In", 0.25, 0.0, 0.1943], ["In", 0.0, 0.75, 0.1943], ["In", 0.25, 0.5, 0.1943], ["In", 0.5, 0.25, 0.1943], ["In", 0.75, 0.0, 0.1943], ["In", 0.5, 0.75, 0.1943], ["In", 0.75, 0.5, 0.1943], ["Sb", 0.125, 0.125, 0.1457], ["Sb", 0.375, 0.375, 0.1457], ["Sb", 0.125, 0.625, 0.1457], ["Sb", 0.375, 0.875, 0.1457], ["Sb", 0.625, 0.125, 0.1457], ["Sb", 0.875, 0.375, 0.1457], ["Sb", 0.625, 0.625, 0.1457], ["Sb", 0.875, 0.875, 0.1457], ["In", 0.0034, 0.9941, 0.0966], ["In", 0.2548, 0.2503, 0.0962], ["In", 0.9979, 0.5008, 0.0941], ["In", 0.2539, 0.7434, 0.0977], ["In", 0.5033, 0.9955, 0.0986], ["In", 0.7524, 0.254, 0.0976], ["In", 0.5045, 0.4921, 0.0974], ["In", 0.7671, 0.7384, 0.0972], ["Sb", 0.1382, 0.3816, 0.0468], ["Sb", 0.3904, 0.1257, 0.05], ["Sb", 0.1209, 0.8552, 0.0494], ["Sb", 0.3699, 0.6074, 0.0508], ["Sb", 0.6295, 0.3745, 0.0456], ["Sb", 0.8841, 0.1334, 0.0513], ["Sb", 0.6324, 0.8675, 0.0548], ["Sb", 0.8646, 0.6113, 0.0415], ["In", 0.0558, 0.2094, 0.0087], ["In", 0.2578, 0.9879, 0.0143], ["In", 0.014, 0.7189, 0.9956], ["In", 0.2555, 0.5051, 0.9892], ["In", 0.5188, 0.238, 0.9961], ["In", 0.7301, 0.023, 0.0128], ["In", 0.5099, 0.7304, 0.0123], ["In", 0.6926, 0.513, 0.985], ["O", 0.8303, 0.5276, 0.9568], ["O", 0.9702, 0.8069, 0.9441], ["O", 0.0165, 0.0146, 0.8153], ["Ti", 0.7417, 0.9215, 0.8634], ["O", 0.8332, 0.6463, 0.8826], ["O", 0.9743, 0.0476, 0.5387], ["O", 0.5264, 0.4979, 0.7895], ["O", 0.7524, 0.0043, 0.9134], ["Ti", 0.6239, 0.761, 0.5556], ["Zr", 0.9266, 0.3362, 0.7526], ["Zr", 0.9584, 0.7417, 0.8876], ["O", 0.5381, 0.6968, 0.7401], ["O", 0.1187, 0.1958, 0.8824], ["Ti", 0.2281, 0.8768, 0.8789], ["Zr", 0.9212, 0.1108, 0.5941], ["O", 0.9476, 0.1951, 0.6505], ["Ti", 0.7935, 0.2645, 0.8636], ["O", 0.574, 0.8904, 0.542], ["Ti", 0.7733, 0.7422, 0.6355], ["Ti", 0.1113, 0.707, 0.822], ["Ti", 0.0755, 0.0747, 0.6601], ["Zr", 0.86, 0.1365, 0.7037], ["O", 0.7399, 0.2928, 0.5298], ["O", 0.8061, 0.4379, 0.758], ["O", 0.335, 0.6336, 0.7879], ["O", 0.2461, 0.7992, 0.8317], ["O", 0.1467, 0.085, 0.9899], ["Zr", 0.8648, 0.3249, 0.6356], ["Ti", 0.2698, 0.6857, 0.7382], ["Ti", 0.4998, 0.5396, 0.736], ["O", 0.1059, 0.2417, 0.9521], ["O", 0.9013, 0.1925, 0.7558], ["Ti", 0.3879, 0.8908, 0.9402], ["Ti", 0.1186, 0.0849, 0.5383], ["Zr", 0.8996, 0.504, 0.9088], ["Ti", 0.2264, 0.4746, 0.8303], ["O", 0.1618, 0.9975, 0.8871], ["O", 0.9991, 0.4041, 0.6468], ["O", 0.6524, 0.377, 0.6709], ["Zr", 0.6817, 0.4169, 0.7978], ["O", 0.3478, 0.3585, 0.5269], ["O", 0.5238, 0.185, 0.6501], ["O", 0.7379, 0.8414, 0.5919], ["O", 0.8572, 0.4539, 0.5976], ["O", 0.0138, 0.4035, 0.9193], ["Zr", 0.4788, 0.6147, 0.9193], ["Ti", 0.3564, 0.7075, 0.8284], ["O", 0.8828, 0.6584, 0.6071], ["O", 0.1151, 0.7688, 0.882], ["Zr", 0.1235, 0.8993, 0.604], ["O", 0.302, 0.2151, 0.9231], ["Ti", 0.6897, 0.6835, 0.7522], ["O", 0.6485, 0.5476, 0.7272], ["O", 0.8321, 0.6372, 0.7549], ["Ti", 0.8223, 0.874, 0.7139], ["Ti", 0.518, 0.7178, 0.6471], ["Ti", 0.8424, 0.3795, 0.5469], ["O", 0.0879, 0.1352, 0.5953], ["Zr", 0.8622, 0.8845, 0.5493], ["O", 0.0643, 0.56, 0.5926], ["O", 0.9915, 0.53, 0.7431], ["O", 0.8672, 0.8993, 0.4908], ["O", 0.1835, 0.4637, 0.7788], ["O", 0.2179, 0.4177, 0.6886], ["O", 0.2648, 0.8003, 0.9241], ["O", 0.3704, 0.5876, 0.7191], ["O", 0.3373, 0.1837, 0.6077], ["Ti", 0.7078, 0.6489, 0.8541], ["O", 0.7965, 0.0062, 0.7196], ["Ti", 0.4783, 0.8187, 0.7567], ["O", 0.3557, 0.8394, 0.5288], ["Ti", 0.1258, 0.4759, 0.7322], ["O", 0.205, 0.2026, 0.5446], ["O", 0.0239, 0.6128, 0.9112], ["O", 0.1139, 0.7468, 0.6158], ["Zr", 0.4194, 0.8927, 0.5753], ["O", 0.433, 0.8117, 0.6688], ["Ti", 0.2051, 0.2209, 0.6008], ["O", 0.173, 0.5994, 0.712], ["Ti", 0.1598, 0.6639, 0.6587], ["O", 0.9377, 0.3862, 0.5112], ["O", 0.3467, 0.8053, 0.7454], ["O", 0.6453, 0.4057, 0.9415], ["O", 0.0013, 0.612, 0.8239], ["O", 0.0592, 0.3476, 0.7202], ["O", 0.9005, 0.2629, 0.5795], ["O", 0.1733, 0.3477, 0.6138], ["Ti", 0.3076, 0.8832, 0.6675], ["Ti", 0.4735, 0.4756, 0.8424], ["Zr", 0.0195, 0.0898, 0.867], ["O", 0.8561, 0.7308, 0.6847], ["Zr", 0.193, 0.1136, 0.9321], ["O", 0.12, 0.0984, 0.4857], ["O", 0.3924, 0.3575, 0.9827], ["Ti", 0.646, 0.2074, 0.5604], ["O", 0.7172, 0.2588, 0.6092], ["Zr", 0.4924, 0.0401, 0.6927], ["O", 0.8297, 0.5215, 0.6783], ["Ti", 0.1235, 0.3339, 0.9104], ["O", 0.3488, 0.9935, 0.6945], ["Ti", 0.8062, 0.6181, 0.5586], ["O", 0.3644, 0.9151, 0.8767], ["Zr", 0.3605, 0.4885, 0.6629], ["O", 0.6376, 0.3462, 0.7456], ["O", 0.8954, 0.1738, 0.8627], ["O", 0.7532, 0.2919, 0.8139], ["O", 0.6918, 0.1903, 0.6951], ["O", 0.6334, 0.137, 0.5099], ["O", 0.8009, 0.8835, 0.6556], ["O", 0.5116, 0.9648, 0.9238], ["O", 0.8575, 0.8618, 0.8879], ["O", 0.0183, 0.6091, 0.6686], ["O", 0.614, 0.9947, 0.8592], ["Ti", 0.8906, 0.9347, 0.9362], ["O", 0.5061, 0.241, 0.9312], ["O", 0.4587, 0.4306, 0.9025], ["Ti", 0.4582, 0.1196, 0.6003], ["O", 0.3566, 0.4182, 0.8303], ["O", 0.7774, 0.7476, 0.5303], ["Ti", 0.3634, 0.3378, 0.933], ["O", 0.6741, 0.2175, 0.8909], ["O", 0.9486, 0.6261, 0.5327], ["O", 0.0015, 0.0627, 0.7023], ["O", 0.7994, 0.0857, 0.6397], ["O", 0.5889, 0.6853, 0.5146], ["O", 0.2909, 0.8697, 0.612], ["O", 0.2356, 0.411, 0.9344], ["O", 0.8095, 0.9361, 0.8174], ["Ti", 0.9064, 0.5366, 0.7948], ["O", 0.4657, 0.8029, 0.8155], ["O", 0.1721, 0.9647, 0.554], ["O", 0.477, 0.5913, 0.6537], ["O", 0.17, 0.9683, 0.6565], ["Ti", 0.6624, 0.1606, 0.6444], ["O", 0.4974, 0.1752, 0.7238], ["O", 0.8211, 0.385, 0.8851], ["O", 0.3307, 0.5978, 0.9369], ["O", 0.5223, 0.936, 0.737], ["O", 0.696, 0.6567, 0.5899], ["O", 0.8421, 0.9413, 0.9842], ["O", 0.2086, 0.6082, 0.8536], ["O", 0.9547, 0.4118, 0.8048], ["O", 0.806, 0.0129, 0.5734], ["O", 0.5154, 0.4775, 0.5473], ["O", 0.6097, 0.5885, 0.8806], ["Ti", 0.7266, 0.969, 0.6229], ["O", 0.6657, 0.6878, 0.8035], ["O", 0.3021, 0.9974, 0.9524], ["O", 0.4462, 0.0022, 0.6271], ["O", 0.6331, 0.1107, 0.9758], ["O", 0.4752, 0.7658, 0.9103], ["O", 0.7731, 0.5335, 0.8238], ["O", 0.775, 0.5064, 0.5314], ["O", 0.1587, 0.3906, 0.8588], ["O", 0.2576, 0.5894, 0.6394], ["O", 0.9799, 0.0312, 0.9207], ["Zr", 0.6193, 0.081, 0.9176], ["Ti", 0.9039, 0.6119, 0.7066], ["O", 0.3916, 0.41, 0.6156], ["O", 0.5182, 0.2545, 0.5672], ["O", 0.4356, 0.0423, 0.5525], ["O", 0.9959, 0.8287, 0.5661], ["O", 0.6274, 0.007, 0.6586], ["O", 0.1511, 0.6976, 0.5313], ["Ti", 0.4371, 0.3778, 0.5653], ["O", 0.6655, 0.8019, 0.8668], ["O", 0.9972, 0.9883, 0.623], ["O", 0.2281, 0.7682, 0.6874], ["Ti", 0.939, 0.9095, 0.7987], ["O", 0.8423, 0.3219, 0.6973], ["Ti", 0.7307, 0.4352, 0.706], ["O", 0.5688, 0.6184, 0.9697], ["Ti", 0.1218, 0.3339, 0.6652], ["Ti", 0.5653, 0.2855, 0.7063], ["Zr", 0.1868, 0.6575, 0.9181], ["O", 0.1469, 0.6341, 0.9748], ["O", 0.4228, 0.6067, 0.859], ["Ti", 0.9641, 0.5364, 0.6249], ["O", 0.153, 0.7081, 0.7732], ["Ti", 0.5859, 0.3391, 0.9049], ["O", 0.1602, 0.1984, 0.6613], ["O", 0.6544, 0.7281, 0.6611], ["Zr", 0.5172, 0.8748, 0.8687], ["O", 0.9955, 0.8031, 0.8274], ["O", 0.6223, 0.0926, 0.5905], ["Ti", 0.0507, 0.6881, 0.5647], ["O", 0.5104, 0.7636, 0.5941], ["O", 0.4717, 0.4208, 0.7072], ["O", 0.7161, 0.8135, 0.739], ["O", 0.9332, 0.8681, 0.7477], ["O", 0.4131, 0.8406, 0.9871], ["O", 0.5886, 0.3871, 0.8488]]}, "structure_after_r2scan": {"lattice_angstrom": [[13.113, 0.0, 0.0], [0.0, 13.113, 0.0], [0.0, 0.0, 33.74]], "sites_fractional": [["In", 0.9797, 0.0043, 0.4728], ["In", 0.2595, 0.2512, 0.4905], ["In", 0.9873, 0.5119, 0.485], ["In", 0.2473, 0.7676, 0.4914], ["In", 0.5314, 0.0057, 0.5013], ["In", 0.7099, 0.2295, 0.4722], ["In", 0.5186, 0.5379, 0.4939], ["In", 0.7684, 0.77, 0.4665], ["Sb", 0.1329, 0.3843, 0.4438], ["Sb", 0.3832, 0.116, 0.4455], ["Sb", 0.1226, 0.8735, 0.4368], ["Sb", 0.3695, 0.6305, 0.4437], ["Sb", 0.6027, 0.3886, 0.4376], ["Sb", 0.8651, 0.1381, 0.4293], ["Sb", 0.6122, 0.8859, 0.436], ["Sb", 0.8749, 0.6184, 0.4281], ["In", 0.0113, 0.2634, 0.39], ["In", 0.2536, 0.0035, 0.3917], ["In", 0.0053, 0.7515, 0.3866], ["In", 0.2538, 0.5026, 0.3909], ["In", 0.4897, 0.2437, 0.3904], ["In", 0.7456, 0.9977, 0.3866], ["In", 0.4933, 0.7462, 0.3901], ["In", 0.7398, 0.4893, 0.3867], ["Sb", 0.125, 0.125, 0.3401], ["Sb", 0.375, 0.375, 0.3401], ["Sb", 0.125, 0.625, 0.3401], ["Sb", 0.375, 0.875, 0.3401], ["Sb", 0.625, 0.125, 0.3401], ["Sb", 0.875, 0.375, 0.3401], ["Sb", 0.625, 0.625, 0.3401], ["Sb", 0.875, 0.875, 0.3401], ["In", 0.0, 0.0, 0.2915], ["In", 0.25, 0.25, 0.2915], ["In", 0.0, 0.5, 0.2915], ["In", 0.25, 0.75, 0.2915], ["In", 0.5, 0.0, 0.2915], ["In", 0.75, 0.25, 0.2915], ["In", 0.5, 0.5, 0.2915], ["In", 0.75, 0.75, 0.2915], ["Sb", 0.125, 0.375, 0.2429], ["Sb", 0.375, 0.125, 0.2429], ["Sb", 0.125, 0.875, 0.2429], ["Sb", 0.375, 0.625, 0.2429], ["Sb", 0.625, 0.375, 0.2429], ["Sb", 0.875, 0.125, 0.2429], ["Sb", 0.625, 0.875, 0.2429], ["Sb", 0.875, 0.625, 0.2429], ["In", 0.0, 0.25, 0.1943], ["In", 0.25, 0.0, 0.1943], ["In", 0.0, 0.75, 0.1943], ["In", 0.25, 0.5, 0.1943], ["In", 0.5, 0.25, 0.1943], ["In", 0.75, 0.0, 0.1943], ["In", 0.5, 0.75, 0.1943], ["In", 0.75, 0.5, 0.1943], ["Sb", 0.125, 0.125, 0.1457], ["Sb", 0.375, 0.375, 0.1457], ["Sb", 0.125, 0.625, 0.1457], ["Sb", 0.375, 0.875, 0.1457], ["Sb", 0.625, 0.125, 0.1457], ["Sb", 0.875, 0.375, 0.1457], ["Sb", 0.625, 0.625, 0.1457], ["Sb", 0.875, 0.875, 0.1457], ["In", 0.001, 0.9951, 0.0962], ["In", 0.2527, 0.2524, 0.096], ["In", 0.9964, 0.501, 0.094], ["In", 0.2517, 0.7451, 0.0977], ["In", 0.5022, 0.9962, 0.0986], ["In", 0.7514, 0.2551, 0.0971], ["In", 0.502, 0.4933, 0.0971], ["In", 0.7649, 0.7403, 0.0969], ["Sb", 0.134, 0.3804, 0.0454], ["Sb", 0.3854, 0.1235, 0.049], ["Sb", 0.117, 0.8536, 0.0482], ["Sb", 0.3644, 0.6063, 0.0504], ["Sb", 0.6234, 0.3719, 0.0445], ["Sb", 0.8798, 0.1324, 0.0498], ["Sb", 0.628, 0.8665, 0.0535], ["Sb", 0.8605, 0.6095, 0.0411], ["In", 0.0519, 0.2066, 0.0078], ["In", 0.2557, 0.9837, 0.0128], ["In", 0.0119, 0.7138, 0.9955], ["In", 0.2562, 0.4978, 0.9883], ["In", 0.5143, 0.2317, 0.9955], ["In", 0.7251, 0.0222, 0.0119], ["In", 0.5042, 0.7292, 0.0119], ["In", 0.687, 0.5112, 0.9847], ["O", 0.8226, 0.5209, 0.9547], ["O", 0.9629, 0.7996, 0.9444], ["O", 0.0068, 0.9971, 0.8149], ["Ti", 0.7368, 0.9106, 0.862], ["O", 0.8262, 0.6381, 0.88], ["O", 0.9757, 0.0381, 0.5376], ["O", 0.5126, 0.491, 0.7891], ["O", 0.7467, 0.9947, 0.9131], ["Ti", 0.6188, 0.7504, 0.5543], ["Zr", 0.9178, 0.3245, 0.7488], ["Zr", 0.9516, 0.7338, 0.8885], ["O", 0.5281, 0.6826, 0.7399], ["O", 0.1082, 0.1823, 0.8813], ["Ti", 0.2212, 0.8654, 0.8784], ["Zr", 0.9223, 0.0969, 0.5926], ["O", 0.9505, 0.1817, 0.6493], ["Ti", 0.7823, 0.2527, 0.8637], ["O", 0.5695, 0.8798, 0.5413], ["Ti", 0.7653, 0.73, 0.6336], ["Ti", 0.1003, 0.6889, 0.8217], ["Ti", 0.0727, 0.0598, 0.6597], ["Zr", 0.8541, 0.1165, 0.7023], ["O", 0.7345, 0.286, 0.5301], ["O", 0.7893, 0.4187, 0.7558], ["O", 0.3274, 0.6228, 0.7866], ["O", 0.2403, 0.7824, 0.832], ["O", 0.1444, 0.0831, 0.9896], ["Zr", 0.8677, 0.3098, 0.6331], ["Ti", 0.2598, 0.6751, 0.7373], ["Ti", 0.4875, 0.5333, 0.7365], ["O", 0.0944, 0.2341, 0.9501], ["O", 0.8939, 0.1812, 0.7528], ["Ti", 0.381, 0.8836, 0.9386], ["Ti", 0.1202, 0.0733, 0.5364], ["Zr", 0.8909, 0.495, 0.9068], ["Ti", 0.2104, 0.4592, 0.8292], ["O", 0.153, 0.9855, 0.8865], ["O", 0.9971, 0.3935, 0.6461], ["O", 0.6313, 0.354, 0.6715], ["Zr", 0.6673, 0.4014, 0.7966], ["O", 0.3466, 0.3465, 0.5263], ["O", 0.5201, 0.1714, 0.6504], ["O", 0.7313, 0.8318, 0.5908], ["O", 0.8581, 0.4394, 0.596], ["O", 0.0045, 0.3952, 0.9181], ["Zr", 0.4729, 0.6086, 0.9191], ["Ti", 0.3551, 0.7038, 0.8249], ["O", 0.8773, 0.6457, 0.6059], ["O", 0.1085, 0.7568, 0.882], ["Zr", 0.1209, 0.8889, 0.6014], ["O", 0.2894, 0.2136, 0.9228], ["Ti", 0.6802, 0.6675, 0.7501], ["O", 0.6335, 0.5314, 0.7257], ["O", 0.8213, 0.6191, 0.753], ["Ti", 0.8172, 0.8543, 0.7127], ["Ti", 0.5111, 0.7042, 0.6449], ["Ti", 0.8405, 0.37, 0.5452], ["O", 0.091, 0.1159, 0.5947], ["Zr", 0.8586, 0.8724, 0.5481], ["O", 0.063, 0.5494, 0.5908], ["O", 0.9775, 0.5083, 0.7402], ["O", 0.8635, 0.8915, 0.4902], ["O", 0.1744, 0.4531, 0.7766], ["O", 0.2109, 0.4061, 0.6876], ["O", 0.2595, 0.7915, 0.9234], ["O", 0.3602, 0.5807, 0.717], ["O", 0.3366, 0.1706, 0.6076], ["Ti", 0.7006, 0.6378, 0.8518], ["O", 0.7963, 0.9864, 0.7201], ["Ti", 0.4719, 0.81, 0.7544], ["O", 0.3532, 0.8317, 0.5271], ["Ti", 0.1172, 0.4624, 0.7298], ["O", 0.204, 0.1918, 0.5443], ["O", 0.0145, 0.603, 0.9106], ["O", 0.1081, 0.7377, 0.6148], ["Zr", 0.4168, 0.8824, 0.5738], ["O", 0.4268, 0.7962, 0.6676], ["Ti", 0.2044, 0.2057, 0.6005], ["O", 0.1618, 0.5889, 0.7115], ["Ti", 0.1496, 0.6534, 0.6579], ["O", 0.9335, 0.3765, 0.5089], ["O", 0.3397, 0.7951, 0.7453], ["O", 0.6361, 0.406, 0.9407], ["O", 0.9921, 0.5921, 0.8204], ["O", 0.054, 0.3317, 0.7186], ["O", 0.8987, 0.2476, 0.5773], ["O", 0.1695, 0.3323, 0.6132], ["Ti", 0.3011, 0.8701, 0.6659], ["Ti", 0.4602, 0.4714, 0.8424], ["Zr", 0.0092, 0.0771, 0.8659], ["O", 0.8463, 0.7147, 0.683], ["Zr", 0.1837, 0.1064, 0.9307], ["O", 0.1194, 0.0929, 0.4843], ["O", 0.3722, 0.366, 0.9819], ["Ti", 0.6454, 0.1987, 0.5615], ["O", 0.7166, 0.2505, 0.6105], ["Zr", 0.4862, 0.0306, 0.6904], ["O", 0.8117, 0.508, 0.6774], ["Ti", 0.114, 0.3254, 0.9085], ["O", 0.344, 0.9794, 0.6929], ["Ti", 0.8033, 0.6094, 0.5566], ["O", 0.3577, 0.9042, 0.8746], ["Zr", 0.3508, 0.4787, 0.6608], ["O", 0.6167, 0.3319, 0.7454], ["O", 0.882, 0.1585, 0.8628], ["O", 0.7364, 0.2786, 0.8148], ["O", 0.6962, 0.1672, 0.6964], ["O", 0.633, 0.1277, 0.5111], ["O", 0.796, 0.8701, 0.6544], ["O", 0.5044, 0.9587, 0.9218], ["O", 0.8535, 0.8559, 0.8875], ["O", 0.0088, 0.5964, 0.6672], ["O", 0.6107, 0.9856, 0.8582], ["Ti", 0.8845, 0.928, 0.9363], ["O", 0.4905, 0.2481, 0.9329], ["O", 0.4496, 0.4323, 0.9024], ["Ti", 0.4582, 0.1085, 0.5989], ["O", 0.3434, 0.4115, 0.8321], ["O", 0.7737, 0.7381, 0.5289], ["Ti", 0.3521, 0.337, 0.9319], ["O", 0.6615, 0.2122, 0.8921], ["O", 0.9464, 0.6156, 0.5317], ["O", 0.9986, 0.0444, 0.7015], ["O", 0.7984, 0.0755, 0.6387], ["O", 0.5868, 0.6727, 0.5135], ["O", 0.2874, 0.8581, 0.6104], ["O", 0.2229, 0.4099, 0.93], ["O", 0.8021, 0.918, 0.8153], ["Ti", 0.8939, 0.5205, 0.7928], ["O", 0.4636, 0.7991, 0.813], ["O", 0.1711, 0.9503, 0.5507], ["O", 0.47, 0.5773, 0.6523], ["O", 0.1666, 0.9525, 0.6552], ["Ti", 0.6605, 0.153, 0.6466], ["O", 0.4803, 0.1643, 0.7222], ["O", 0.812, 0.3735, 0.8843], ["O", 0.3259, 0.5921, 0.9376], ["O", 0.5171, 0.9259, 0.7345], ["O", 0.6927, 0.6471, 0.5886], ["O", 0.8334, 0.9349, 0.9837], ["O", 0.1897, 0.5882, 0.8536], ["O", 0.9388, 0.3944, 0.8025], ["O", 0.8061, 0.001, 0.5727], ["O", 0.513, 0.4668, 0.5472], ["O", 0.6008, 0.5816, 0.8791], ["Ti", 0.7231, 0.9602, 0.622], ["O", 0.658, 0.6761, 0.8017], ["O", 0.2949, 0.9908, 0.9505], ["O", 0.4454, 0.99, 0.6257], ["O", 0.6249, 0.1061, 0.9741], ["O", 0.471, 0.7606, 0.91], ["O", 0.7613, 0.5184, 0.8223], ["O", 0.7724, 0.4967, 0.5304], ["O", 0.1406, 0.3707, 0.8547], ["O", 0.2462, 0.578, 0.6384], ["O", 0.9739, 0.0252, 0.9214], ["Zr", 0.6168, 0.0708, 0.9161], ["Ti", 0.8919, 0.5943, 0.7044], ["O", 0.3847, 0.3976, 0.6147], ["O", 0.5165, 0.2438, 0.5682], ["O", 0.4351, 0.0328, 0.5517], ["O", 0.994, 0.8175, 0.5634], ["O", 0.6256, 0.9965, 0.6583], ["O", 0.1501, 0.6882, 0.5299], ["Ti", 0.4346, 0.3672, 0.5647], ["O", 0.6602, 0.7926, 0.8657], ["O", 0.9939, 0.9741, 0.6223], ["O", 0.2212, 0.7554, 0.6869], ["Ti", 0.9322, 0.8911, 0.7977], ["O", 0.8325, 0.3131, 0.6936], ["Ti", 0.7176, 0.4152, 0.7041], ["O", 0.5619, 0.6162, 0.9693], ["Ti", 0.1178, 0.3178, 0.6642], ["Ti", 0.535, 0.2839, 0.7061], ["Zr", 0.1802, 0.6447, 0.9171], ["O", 0.1402, 0.6279, 0.9735], ["O", 0.4123, 0.6044, 0.8584], ["Ti", 0.9621, 0.5242, 0.6222], ["O", 0.1447, 0.6969, 0.7733], ["Ti", 0.5756, 0.3377, 0.9049], ["O", 0.1593, 0.1831, 0.6611], ["O", 0.646, 0.7162, 0.6598], ["Zr", 0.5118, 0.8676, 0.8677], ["O", 0.9859, 0.7854, 0.8278], ["O", 0.6226, 0.0828, 0.5909], ["Ti", 0.0496, 0.6784, 0.5628], ["O", 0.5046, 0.7512, 0.5922], ["O", 0.451, 0.4071, 0.7074], ["O", 0.707, 0.7966, 0.7367], ["O", 0.9264, 0.8433, 0.7472], ["O", 0.4073, 0.8385, 0.9864], ["O", 0.5739, 0.3807, 0.8483]]}, "definitions": "The barrier for holes is the channel's valence edge less the insulator's, and that for electrons is the insulator's conduction edge less the channel's. By our own rule, the glass's valence edge passes over one filled level for every 20 anions, which in oxides usually puts it 0.2 to 0.7 eV under the highest, and with nitrogen can put it further. Its conduction edge passes over up to as many empty levels that are spread over fewer than ten atoms.", "notes_on_the_results": {"caveats": ["The channel has next to no gap in this calculation, and any that the real one has would lower the barrier for electrons."]}, "run_times": ["r²SCAN and HSE06 on the channel's crystal in our DFT code (8 atoms): 59 s on 16 vCPUs (AMD EPYC).", "melt, quench and vibrations of the glass with PET-MAD, 6 runs (102 atoms): 931 to 2,815 s each on 4 vCPUs (AMD EPYC, Intel Xeon).", "r²SCAN relaxation of the glass in our DFT code, 6 runs (102 atoms): 165 to 732 s each on 16 vCPUs (AMD EPYC, Intel Xeon).", "levels of the glass in our DFT code, once with HSE06 and twice with dielectric-dependent PBE0, 6 runs (102 atoms): 257 to 531 s each on 16 vCPUs (AMD EPYC, Intel Xeon).", "melt and quench of the insulator on the channel with PET-MAD, 10 runs (280 atoms): 704 to 1,795 s each on 16 vCPUs (AMD EPYC, Intel Xeon).", "r²SCAN relaxation of the stack in our DFT code, 10 runs (280 atoms): 520 to 1,138 s each on 16 vCPUs (AMD EPYC, Intel Xeon)."]}